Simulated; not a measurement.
{"formula": "GaN", "space_group": "P6_3mc", "property": "point defect", "of": {"defect": "Er on Ga's site"}, "method": {"name": "DD-RSH-CAM supercell at one k-point, with the atoms relaxed from where r²SCAN left them after a search in PBEsol, and corrected for its size, with r²SCAN's changes of energy in a larger supercell of 140 atoms, with the 4f electrons of Er held in the core, as many as Er³⁺ has", "program": "VASP 6.6.1, with our DFT code for the band gap and the permittivities, and pydefect 0.10.1 for the correction", "known_error": "This sort of defect wasn't checked systematically, but donors' levels deeper than 0.1 eV were 0.4 eV from measured ones on average, and anion vacancies' 0.2 eV; any level at which the 4f shell of Er gains or loses an electron is missing, and so is any charge that needs one; those tests had no larger supercell and no relaxation in the hybrid. This method failed a later check on impurities of many sorts, though it would have passed without the cases in Ge. It missed 6 of 24 measured levels, and we allowed at most a fifth. With each missed one put at a band edge, it was off by 19% of the gap on average, and a guess of mid-gap by 28%. That leaves out 82 more, which it hadn't settled or hadn't been run for. Of the 17 in hosts other than Ge it missed 3, and was off by 14%, against that guess's 25%."}, "notes": ["Charges from +2 to −2 were calculated, in a supercell of 72 atoms whose images lie 9.5 Å apart. There, at one mean-value k-point, away from Γ, VASP relaxed 19 defect structures with PBEsol, and then, with r²SCAN, the best at each charge that the defect held. A relaxation stops, often at its first step in the second functional, once it is predicted to gain under 4 meV more in the first or 8 meV in the second, and that gain is counted. One that runs out of steps may have up to 50 meV left. The size correction (after Kumagai and Oba) uses a static permittivity of 9.6 to 10.6 by axis.", "The 4f electrons of Er are held in the core, so any band edge, level or trapping that they would bring is left out.", "An electron that might trap itself beside it wasn't sought. Only the nearest neighbours are listed, so longer bonds may be left out.", "The remaining notes are on the crystal's structure and ground state.", "The gap in r²SCAN is typically 20 to 30% too narrow, by our tests."], "structure": {"cell": {"a": 3.183, "c": 5.183}, "sites": [["Ga", "2b", "1/3", "2/3", 0], ["N", "2b", "1/3", "2/3", 0.3768]], "relaxed_in": "r²SCAN", "starting_structure": "a calculated one from the Materials Project"}, "values": {"host_band_gap_eV": 3.63, "stable_charges": [0], "transition_levels": []}, "ground_state": {"method": "r²SCAN", "program": "our DFT code", "energy_above_hull_meV_per_atom": 0, "magnetic_order": "none"}, "notes_on_the_results": {"notes": ["VASP then relaxed the perfect cell and two of the defect's structures in DD-RSH-CAM, on the same lattice. The perfect cell's atoms hardly moved. The valence-band top is the perfect cell's highest level, moved by r²SCAN's step from its k-point to the true top, and the gap of 3.6 eV is DD-RSH-CAM's by our DFT code. DD-RSH-CAM's share of exact exchange falls from 100% at short range to 18% at long range, which is the inverse of the crystal's electronic permittivity, and is half way between at 0.3 Å.", "With r²SCAN, VASP also relaxed the states that are stable or nearly so in a larger supercell, of 140 atoms whose images lie 12.2 Å apart, and corrected them likewise. That changed their energies by −0.06 eV at 0. DD-RSH-CAM wasn't run in that cell, and its energies at those charges are given the same changes.", "The defect is neutral at every Fermi level, with no level found in the gap. No positive state was found to be stable in the gap. No negative state was found to be stable in the gap.", "Counting from the valence-band top, the study from r²SCAN's energies, in HSE06's gap of 3.2 eV, has no level in the gap.", "At a charge of 0, it has 4 N at 2.12 to 2.16 Å, where Ga had 4 N at 1.95 Å.", "The defect's own relaxation in DD-RSH-CAM gained 0.02 eV at +2 and 0.02 eV at 0.", "The functionals r²SCAN, HSE06 and DD-RSH-CAM agree that this defect stays neutral, with no donor or acceptor level. These results aren't independent: each hybrid starts from r²SCAN's structures and spins and tries no other charge, and r²SCAN takes HSE06's band edges.", "Across a series of dopants on Ga's site in this crystal, r²SCAN, HSE06 and DD-RSH-CAM mostly agree on the trend of the levels that all three give as values. Among 13 dopants, 24 pairs of those levels have the same charges and lie at least 5% of the gap apart in some functional, and all three put 23 of these pairs in the same order. That leaves out any level that one of them doesn't settle, on which they may agree less. On whether a dopant can turn positive, negative, both or neither anywhere in the gap, they agree for 11 of the 13 whose stable charges all three give."]}, "run_times": {"this_property": ["Our DFT code, r²SCAN DFPT permittivity and Born charges with their ground state (4 atoms, 486 k-points, further k-points of its own for the field's response): 12 s on 4 vCPUs (Intel Xeon).", "Our DFT code, RPA@r²SCAN dielectric matrix at one q-point with its ground state (4 atoms, 18 k-points, 408 empty bands, 150 eV screening cutoff): 4 s on 4 vCPUs (AMD EPYC).", "Our DFT code, DD-RSH-CAM single point (4 atoms, 245 k-points): 9 s on 16 vCPUs (AMD EPYC).", "Our DFT code, r²SCAN single point (4 atoms, 245 k-points): 5 s on 4 vCPUs (AMD EPYC).", "Our DFT code, HSE06 single point (4 atoms, 245 k-points): 9 s on 16 vCPUs (AMD EPYC).", "Our DFT code, r²SCAN single point with band energies (4 atoms, 486 k-points, bands at 4 k-points): 3 s on 4 vCPUs (AMD EPYC).", "Our DFT code, r²SCAN DFPT Γ-point phonons, permittivity and Born charges with their ground state (4 atoms, 486 k-points, further k-points of its own for the field's response): 17 s on 4 vCPUs (AMD EPYC).", "pydefect, finite-size charge corrections, 19 runs: 2 to 4 s each on 4 vCPUs, summing to 48 s.", "Its runs, timed or not, include those on the perfect crystal, and the semilocal search for the defect's structures."]}}